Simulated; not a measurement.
{"formula": "C15H11N3O6", "space_group": "P-1", "property": "relaxed structure and formation energy", "method": {"name": "r²SCAN+rVV10", "program": "dft", "known_error": "On molecular and organic crystals with hydrogen in our tests, none with a Hubbard U, it put 14 formation energies 0.1 eV per atom below their measured enthalpies, and made volumes 5% too small, on average. Its competing phases and elements may have used any of our builds. Put on one zero, their energies agreed within 0.13 meV per atom in nine of ten, but about one magnetic run in fifty ended in another state."}, "notes": ["The hull is built from a list of measured and predicted phases of these elements, in the same method. Most of those were relaxed by a learned potential and then loosely by DFT, which in a few left the potential's cell as it was.", "The formation energy leaves out zero-point energy, which matters with so much hydrogen, and in our tests those of compounds rich in N–H bonds lay 0.06 to 0.19 eV per atom below their measured enthalpies.", "The cohesive energy is relative to free atoms, and not to free molecules.", "An organic compound can lie far above the hull and still keep, since its bonds change only over high barriers.", "The groups are judged by their atoms' distances, and leave out bonds to metals.", "A label such as C1 counts that element's sites, in the structure's order.", "The formation energy is relative to graphite, H₂ molecules, O₂ molecules and N₂ molecules.", "Our list of phases has no other structure of this formula, so none was compared.", "In a crystal of molecules, the gap in r²SCAN+rVV10 was typically 35 to 45% narrower than by G₀W₀ in our tests."], "values": {"formation_energy_eV_per_atom": -0.281, "energy_above_hull_meV_per_atom": 289, "cohesive_energy_eV_per_atom": 5.22, "band_gap_eV": 2.85, "gap_is_direct": false, "least_direct_gap_eV": 2.88, "density_g_per_cm3": 1.59, "volume_Å3_per_atom": 9.81, "magnetic_order": "none", "covalent_groups_of_non_metals_per_formula_unit": {"C7H7N2": 1, "C8H4NO6": 1}, "dimensions_of_bonding": 0, "is_polar": false, "nearest_neighbours_Å": {"H–O": 1.02, "H–N": 1.04, "C–H": 1.08, "C–O": 1.22, "O–N": 1.22, "C–N": 1.33, "C–C": 1.38}, "neighbours": {"C1, C2, C3, C4, C8, C14 and C15": "1 H at 1.08 Å and 2 C at 1.38 to 1.40 Å (C–C–C 116 to 122°)", "C5, C6 and C7": "1 N at 1.38 to 1.47 Å and 2 C at 1.38 to 1.40 Å", "C9": "1 H at 1.08 Å and 2 N at 1.33 Å (N–C–N 110°)", "C10 and C13": "2 O at 1.22 to 1.32 Å (124 to 126° apart) and 1 C at 1.49 to 1.50 Å", "C11 and C12": "3 C at 1.39 to 1.50 Å", "H1, H2, H3, H4, H5, H9, H10 and H11": "1 C at 1.08 Å", "H6 and H7": "1 N at 1.04 Å, facing 1 O at 1.62 to 1.67 Å (N–H···O 159 to 169°)", "H8": "1 O at 1.02 Å, facing 1 O at 1.57 Å (O–H···O 175°)", "O1 and O2": "1 N at 1.22 to 1.23 Å", "O3, O5 and O6": "1 C at 1.22 to 1.27 Å", "O4": "1 H at 1.02 Å and 1 C at 1.32 Å", "N1": "2 O at 1.22 and 1.23 Å (125° apart) and 1 C at 1.47 Å", "N2 and N3": "1 H at 1.04 Å and 2 C at 1.33 to 1.39 Å (C–N–C 109°)"}, "lowest_mixture_of_other_formulas": [{"formula": "NH4HCO3", "space_group": "Pccn", "share_of_atoms": 0.5, "formation_energy_eV_per_atom": -0.965, "structure_is_from": "the Materials Project"}, {"formula": "C", "share_of_atoms": 0.368}, {"formula": "NH4CH2O2N", "space_group": "Ibam", "share_of_atoms": 0.118, "formation_energy_eV_per_atom": -0.731, "structure_is_from": "the Materials Project"}, {"formula": "N2", "space_group": "P4_2/mnm", "share_of_atoms": 0.014, "formation_energy_eV_per_atom": -0.047, "structure_is_from": "the Materials Project"}], "energy_above_that_mixture_meV_per_atom": 289}, "structure": {"cell": {"a": 8.016, "b": 9.01, "c": 9.73, "alpha": 98.37, "beta": 93.82, "gamma": 97.32}, "sites": [["C", "2i", 0.0039, 0.4731, 0.1891], ["C", "2i", 0.013, 0.3183, 0.188], ["C", "2i", 0.0635, 0.7617, 0.7162], ["C", "2i", 0.0837, 0.4458, 0.7147], ["C", "2i", 0.1534, 0.6809, 0.6211], ["C", "2i", 0.1633, 0.5263, 0.6203], ["C", "2i", 0.2818, 0.026, 0.1129], ["C", "2i", 0.2985, 0.0525, 0.9781], ["C", "2i", 0.3063, 0.6037, 0.4516], ["C", "2i", 0.3354, 0.0919, 0.3739], ["C", "2i", 0.3492, 0.1301, 0.2296], ["C", "2i", 0.3828, 0.1913, 0.957], ["C", "2i", 0.3966, 0.2274, 0.8131], ["C", "2i", 0.4363, 0.2667, 0.2056], ["C", "2i", 0.4528, 0.2979, 0.0713], ["H", "2i", 0.0691, 0.5319, 0.1146], ["H", "2i", 0.0539, 0.8803, 0.7152], ["H", "2i", 0.0824, 0.2604, 0.1099], ["H", "2i", 0.0883, 0.326, 0.7136], ["H", "2i", 0.2447, 0.9677, 0.8908], ["H", "2i", 0.2677, 0.8297, 0.4835], ["H", "2i", 0.2927, 0.3753, 0.4848], ["H", "2i", 0.3439, 0.1464, 0.6195], ["H", "2i", 0.3838, 0.6062, 0.3646], ["H", "2i", 0.4792, 0.5953, 0.9446], ["H", "2i", 0.4925, 0.3494, 0.2939], ["O", "2i", 0.0395, 0.8919, 0.1724], ["O", "2i", 0.2305, 0.7655, 0.0851], ["O", "2i", 0.3176, 0.9552, 0.3848], ["O", "2i", 0.3335, 0.1135, 0.7149], ["O", "2i", 0.3455, 0.2012, 0.474], ["O", "2i", 0.4576, 0.3519, 0.7904], ["N", "2i", 0.1777, 0.8831, 0.1274], ["N", "2i", 0.2452, 0.7236, 0.5147], ["N", "2i", 0.2604, 0.4834, 0.5126]], "relaxed_in": "r²SCAN+rVV10", "before_relaxation": {"source": "a measured one from the Crystallography Open Database", "space_group": "P-1", "cell": {"a": 8.445, "b": 9.076, "c": 9.755, "alpha": 98.05, "beta": 91.91, "gamma": 97.89}, "sites": [["C", "2i", 0.0033, 0.4679, 0.1949], ["C", "2i", 0.0105, 0.3156, 0.1979], ["C", "2i", 0.0672, 0.7606, 0.7067], ["C", "2i", 0.0839, 0.4505, 0.7142], ["C", "2i", 0.1565, 0.6787, 0.6145], ["C", "2i", 0.1651, 0.5275, 0.6179], ["C", "2i", 0.2806, 0.0276, 0.1155], ["C", "2i", 0.2969, 0.0552, 0.9803], ["C", "2i", 0.3078, 0.5994, 0.4497], ["C", "2i", 0.3314, 0.0937, 0.3762], ["C", "2i", 0.3488, 0.1279, 0.2295], ["C", "2i", 0.383, 0.1895, 0.9575], ["C", "2i", 0.397, 0.2285, 0.8133], ["C", "2i", 0.4375, 0.2604, 0.203], ["C", "2i", 0.4548, 0.2917, 0.069], ["H", "2i", 0.0594, 0.5157, 0.1292], ["H", "2i", 0.0608, 0.8615, 0.7036], ["H", "2i", 0.0698, 0.2646, 0.1333], ["H", "2i", 0.0884, 0.3492, 0.7169], ["H", "2i", 0.2509, 0.9847, 0.9064], ["H", "2i", 0.2646, 0.8015, 0.4778], ["H", "2i", 0.2876, 0.3885, 0.488], ["H", "2i", 0.35, 0.1518, 0.6285], ["H", "2i", 0.3734, 0.598, 0.375], ["H", "2i", 0.4854, 0.6187, 0.9464], ["H", "2i", 0.4864, 0.3295, 0.2768], ["O", "2i", 0.0462, 0.8958, 0.1715], ["O", "2i", 0.2278, 0.7705, 0.098], ["O", "2i", 0.304, 0.9614, 0.3902], ["O", "2i", 0.3363, 0.1171, 0.7175], ["O", "2i", 0.3493, 0.2026, 0.4721], ["O", "2i", 0.4548, 0.3511, 0.7906], ["N", "2i", 0.1787, 0.8869, 0.132], ["N", "2i", 0.2483, 0.718, 0.5072], ["N", "2i", 0.2615, 0.4826, 0.5128]]}}, "measured": ["Measured at 295 K: a = 8.445 Å, b = 9.076 Å, c = 9.755 Å, α = 98.05°, β = 91.91° and γ = 97.89° (Acta Crystallographica E, 2005; COD 2207422). The relaxed volume is 6.2% smaller. In the measured cell, the relaxed fractional coordinates put every atom but H within 0.15 Å of its measured place, and every H within 0.26 Å. A measured place of H is often rough, above all where it was found with X-rays, which hardly see H and put it too near the atom that it is bonded to."], "notes_on_the_results": {"notes": ["DFT reaches this structure both by itself and after a learned potential has taken the relaxation's first steps. No distortion of lower symmetry was looked for, except any that an order of spins or orbitals brings, so the crystal may be unstable against one.", "Its volume ends 6% smaller than in the measured structure from which it began. The calculation leaves out thermal and zero-point expansion.", "The strongest bonds, judged by their lengths, form separate C₈H₄O₆N and C₇H₇N₂ groups, and the shortest contact between those is H–O at 1.57 Å. That joins two of one kind of part, and not parts of different kinds. Between atoms other than H it is O–O at 2.58 Å.", "No moments survive from a start with parallel spins.", "The band gap is indirect, from the zone-boundary point k = (0.5, −0.5, 0) to the zone-boundary point k = (0, 0.5, 0). The least direct gap lies at the zone-boundary point k = (0, 0.5, 0). Here k is in the reciprocal axes of the conventional cell."]}, "run_times": {"relaxation_and_ground_state": ["The learned potential PET-MAD, first guess at the structure, which DFT may not use (70 atoms): 36 s on 4 vCPUs (Intel Xeon).", "r²SCAN+rVV10 single point, 2 runs (70 atoms, 18 k-points, spin-polarised): 23 to 38 s each on 16 vCPUs (Intel Xeon).", "r²SCAN+rVV10 relaxation, 4 runs (70 atoms): from 17 s (8 k-points, 12 steps) to 81 s (18 k-points, 15 steps) on 16 vCPUs, summing to 2.3 min.", "r²SCAN+rVV10 single point with band energies, 2 runs (70 atoms, 18 k-points): 25 s (bands at 96 k-points) and 28 s (bands at 95 k-points) on 16 vCPUs (AMD EPYC).", "Together these used 69 vCPU-minutes."]}}